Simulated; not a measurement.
{"formula": "Y6Ir5", "space_group": "Immm", "property": "Mössbauer parameters", "of": {"nucleus": "193Ir"}, "method": {"name": "r²SCAN", "program": "dft", "known_error": "These runs use's own PAW data, which differ from the ground state's."}, "notes": ["Spin–orbit coupling is left out, which can move the gradients at and beside Ir. In our tests it moved some heavy elements' by next to nothing, and Bi's in Bi₂Se₃ by over half.", "Where the asymmetry is near 1, the signs and Vzz's axis say little."], "caution": "Some of these results are doubtful; see the notes after them.", "structure": {"cell": {"a": 4.845, "b": 6.708, "c": 14.576}, "sites": [["Y", "4g", 0, 0.2521, 0], ["Y", "8l", 0, 0.248, 0.3341], ["Ir", "2b", 0, 0.5, 0.5], ["Ir", "4i", 0, 0, 0.1658], ["Ir", "4j", 0.5, 0, 0.3319]], "relaxed_in": "r²SCAN", "starting_structure": "a calculated one from the Alexandria database"}, "values": {"sites": {"Ir1": {"isomer_shift_mm_per_s": 1.98, "quadrupole_splitting_mm_per_s": 0.61, "Vzz_1e21_V_per_m2": 3.94, "asymmetry": 0.19, "Vzz_axis": "along b"}, "Ir2": {"isomer_shift_mm_per_s": 1.2, "quadrupole_splitting_mm_per_s": -0.29, "Vzz_1e21_V_per_m2": -1.73, "asymmetry": 0.79, "Vzz_axis": "along b"}, "Ir3": {"isomer_shift_mm_per_s": 1.93, "quadrupole_splitting_mm_per_s": 0.48, "Vzz_1e21_V_per_m2": 2.78, "asymmetry": 0.91, "Vzz_axis": "along a"}}, "mean_isomer_shift_mm_per_s": 1.65}, "ground_state": {"method": "r²SCAN", "program": "dft", "energy_above_hull_meV_per_atom": 11, "magnetic_order": "none"}, "notes_on_the_results": {"notes": ["The parameters are for atoms at rest. Velocities are for the γ ray of 73 keV. The splitting has the sign of eQVzz, for the ground level's tabulated quadrupole moment Q of +751 mb (Stone, IAEA, INDC(NDS)-0833, 2021). A site's number counts its element's sites in the structure's order.", "At Ir1, a coarser mesh of k-points changes the quadrupole splitting by 0.10 mm/s.", "At Ir3, a coarser mesh of k-points changes the quadrupole splitting by 0.03 mm/s.", "By Löwdin's projections in the DFT code, Ir1's d orbitals hold 8.18 electrons, and dxy + dx²−y² − (dxz + dyz)/2 − dz² is −0.08, with z along the axis of Vzz; Ir2's d orbitals hold 8.15 electrons, and dxy + dx²−y² − (dxz + dyz)/2 − dz² is +0.04, with z along the axis of Vzz; Ir3's d orbitals hold 8.15 electrons, and dxy + dx²−y² − (dxz + dyz)/2 − dz² is −0.04, with z along the axis of Vzz. These counts move charge from anions to cations, so they compare only between sites with like neighbours, and to about 0.03 electron. A positive imbalance makes Vzz more positive, but uneven p orbitals, which aren't counted, often outweigh it.", "The isomer shift is against Ir metal, from the density at the nucleus by a straight line that is fitted to the measured shifts of 7 sites. So few sites make the known error itself unsure, and five of them are complex ions, which we calculated in salts of our own choice."]}, "run_times": {"this_property": ["r²SCAN single point with electric field gradients (11 atoms, 960 k-points): 1.7 min on 4 vCPUs (Intel Xeon).", "r²SCAN single point with electric field gradients on a coarser k-mesh as a check (11 atoms, 432 k-points): 70 s on 4 vCPUs (Intel Xeon).", "r²SCAN single point (11 atoms, 432 k-points): 14 s on 16 vCPUs (AMD EPYC).", "Together these used 15 vCPU-minutes."]}}